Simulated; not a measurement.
{"formula": "AgCu2SbS4", "space_group": "I-42m", "property": "electronic permittivity and Born charges", "method": {"name": "HSE06 perturbation theory, with the ions held, on the structure from r²SCAN", "program": "dft", "known_error": "In our tests of HSE06 on 19 crystals without moments, the electronic permittivity was typically 2% from the measured one, and at worst 35% too low."}, "notes": ["HSE06, or a U, can also open a gap in a crystal that is really a metal, and an insulator's response then doesn't apply to it.", "The structure's stability wasn't tested in HSE06.", "The remaining notes are on the crystal's structure and ground state.", "The ground state's two gaps alone don't show whether spin–orbit coupling has inverted the bands.", "r²SCAN puts Cu's and Ag's filled d levels too high, so such a compound's gap is typically 0.6 to 1.1 eV too narrow, and can close."], "caution": "Some of these results are doubtful; see the notes after them.", "values": {"electronic_permittivity": null, "refractive_index": null, "principal_refractive_indices": null, "birefringence": null, "reflectance_below_the_gap": null, "electronic_polarisability_Å3_per_formula_unit": null, "electronic_permittivity_tensor": null, "born_charges_e": null}, "structure": {"cell": {"a": 5.579, "c": 10.71}, "sites": [["Ag", "2a", 0, 0, 0], ["Cu", "4d", 0, 0.5, 0.25], ["Sb", "2b", 0, 0, 0.5], ["S", "8i", 0.2402, 0.2402, 0.3603]], "relaxed_in": "r²SCAN", "starting_structure": "a calculated one from the Alexandria database"}, "ground_state": {"method": "r²SCAN", "program": "dft", "energy_above_hull_meV_per_atom": 18, "magnetic_order": "none"}, "notes_on_the_results": {"notes": ["The numbers that follow are only as calculated, and are too unsure to count as results. The response to a field didn't converge with the k-points of our usual mesh, and no finer one was run.", "Electronic permittivity ε∞, with the ions held: 8.08 in the plane of a and b and 9.35 along c, with a mean of 8.50. Well below the gap and above the vibrations, the mean gives a refractive index of 2.916, and the birefringence is 0.214, with the higher index for a field along c.", "Born charges in e, as means over directions: Ag +1.11, Cu +0.91, Sb +2.95 (principal values +2.75, +2.75 and +3.36), S −1.47 (principal values −1.88, −1.46 and −1.08).", "The crystal has no gap in r²SCAN, and a separate run found one of 0.71 eV in HSE06. Band gap in HSE06, with spin–orbit coupling: 0.71 eV, against 0.71 eV without it.", "Where the gap without exact exchange is narrow or closed, as it is here, HSE06's electronic permittivity can be far off."]}, "run_times": {"this_property": ["HSE06 single point (8 atoms, 75 k-points): 23 s on 16 vCPUs (AMD EPYC).", "HSE06 DFPT permittivity and Born charges with their ground state (8 atoms, 75 k-points): 9.8 min on 32 vCPUs (AMD EPYC).", "Together these used 5.3 vCPU-hours."]}}